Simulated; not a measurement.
{"formula": "K2ZnS2", "space_group": "Ibam", "property": "Bader charges", "method": {"name": "r²SCAN+rVV10, with Bader's analysis of the density", "program": "our DFT code", "known_error": "In our tests on over 100 crystals, our DFT code's and VASP's mean charges of an element differed by 0.01 e in the median, and by about 0.3 e at most, in perchlorates, where our DFT code's match a calculation with all the electrons."}, "notes": ["A Bader charge is not an oxidation state: in a salt it's usually smaller, and in an alloy it also counts how the atoms share the space.", "Our own script averages the atoms' charges, and gives any maximum of the density on a bond between two like atoms of a non-metal or metalloid to those atoms.", "The remaining notes are on the crystal's structure and ground state.", "The gap in r²SCAN+rVV10 is typically 20 to 30% too narrow, by our tests."], "structure": {"cell": {"a": 6.643, "b": 12.581, "c": 6.132}, "sites": [["K", "8j", 0.1677, 0.3542, 0], ["Zn", "4a", 0, 0, 0.25], ["S", "8j", 0.1896, 0.1028, 0]], "relaxed_in": "r²SCAN+rVV10", "starting_structure": "a calculated one from the Materials Project"}, "values": {"mean_charges_e": {"K": 0.81, "Zn": 0.88, "S": -1.24}, "mean_basin_volumes_Å3": {"K": 21.8, "Zn": 12.4, "S": 36.0}}, "ground_state": {"method": "r²SCAN+rVV10", "program": "our DFT code", "energy_above_hull_meV_per_atom": 0, "magnetic_order": "none"}, "run_times": {"this_property": ["Our DFT code, r²SCAN+rVV10 single point with Bader charges (10 atoms, 147 k-points): 27 s on 4 vCPUs (Intel Xeon)."]}}